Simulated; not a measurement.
{"film": "amorphous InGaZnO₄ of low density (4.75 g/cm³)", "defect": "one added H", "method": "Plane-wave PAW DFT in VASP 6.6.1, with the potentials In_d, Ga_d_GW, Zn, O and H, at 450 eV, in a periodic amorphous cell of about 72 metal atoms, made self-consistent at the one k-point (¼, ¼, ¼). Each run begins with a rough one in PBEsol, which in a charged cell gives a BRMIX warning, as it starts from neutral atoms. Every run is a single point at a structure that r²SCAN relaxed in our DFT code, in a cell that a learned potential had quenched. A defect's structure is a minimum from a search about one site. It needn't be the lowest there, nor its charge the stable one. The cell has one defect for about 100 O, and a uniform background cancels any charge. Its O are matched to the perfect film's by the least movement, which also names any vacant site, and a distance from the defect is from the nearest of that site and its H. r²SCAN and LAK are meta-GGAs, and HSE06 is a screened hybrid. A shift is a core electron's binding energy, as XPS sees it, less its element's mean in the perfect cell. An initial-state shift has no hole, and is that of the depth of r²SCAN's 1s level, for the metals too. A shift with the hole comes from the cost in total energy of taking an electron from one atom's O 1s, In 3d, Ga 2p or Zn 2p shell and out of the cell, while the valence electrons relax, without spin, and the atoms and the other core electrons are held. That cost less the 1s level's depth is set against its mean over eight O, or two atoms of that metal, drawn at random from the perfect cell, and the difference is added to the initial-state shift. A defect's cell is aligned with the perfect one on the levels of the half of the atoms that lie furthest from the defect. The atoms described are any hydroxyl's O, the nearest metal to any H on metal and, where electrons are trapped, the nearby metal or pair of metals whose spheres gain most s electrons in r²SCAN. Beside an H, those must also match the metals that hold the electrons in our DFT code. If that leaves no O or no metal, the most changed one is added, which is that within 4 Å whose 1s level the defect moves most, up or down. In, Ga and Zn count as bonded to O within 2.65, 2.35 and 2.5 Å, and to H within 2.45, 2.2 and 2.25, and H to O within 1.3.", "film's_making": "The film is modelled by 8 cubic, periodic and stoichiometric cells of 168 atoms, with no surface and no hydrogen of their own. A learned potential cooled each from a melt, at 10 K/ps from 1,900 to 700 K, in a swollen box that it then released, which left it less dense, with wider voids. r²SCAN relaxed the cells to zero pressure, though a cube keeps a shear stress of about 1 GPa, and aged them: it put a vacancy (neutral, and +2) or a proton at each O, or a hydride beside each metal atom, relaxed, undid that and relaxed again, and kept any form that was over 0.04 eV lower with no O–O or metal–metal bond. A wider search can still find lower ones. A sputtered or ALD film isn't made so, and its structure may differ.", "known_errors": "An initial-state shift can have the wrong sign beside a defect: in our first 450 or so defects, r²SCAN's hole added 0.4 to 1.0 eV at a hydroxyl, and took 0.3 to 1.0 eV from a metal with trapped electrons, 0.2 ± 0.1 from a hydride's metal and 0.1 ± 0.2 from an O beside a vacancy. Beside a charged defect that was alone, with no free carriers, the shifts would be roughly 0.2 eV higher for each positive charge and lower for each negative one, which can be 100% of them, and that isn't added. The few drawn atoms leave the zero of the shifts with a hole unsure by about 0.04 eV, or 8% of a shift of 0.5 eV. In five defects' cells, a cutoff of 600 eV or four k-points moved r²SCAN's shifts by at most 0.01 eV, or 2% of their mean size. Between gases, such shifts were within about 5% of those of PySCF with all electrons, though each metal had only two or three gases. No larger cell was tried, and no second code has repeated a film.", "lab_check": "Against hydroxyls' measured O 1s shifts in eight crystalline hydroxides and oxyhydroxides, r²SCAN's were 14% (0.16 eV) off on average, mostly too small, which passes our bar of 25%. LAK's and HSE06's were 12% off. In amorphous InGaZnO₄, ZnGa₂O₄ and ZnAl₂O₄, seven separations of O 1s from a metal's line, less the same in that metal's own oxide, were 92% (0.23 eV) off in r²SCAN, which misses that bar, though the sources themselves scatter by 0.1 to 0.3 eV. The shifts of metal–metal bonds in GaSe and InSe had the right sign and were 33% too small, but are too few for a test. No shift at a vacancy or a hydride was checked.", "series": "XPS shifts: added H atoms in amorphous InGaZnO₄ of low density (4.75 g/cm³)", "cell": {"name": "cell 5, site 103", "atoms_with_no_defect": "In24 Ga24 Zn24 O96", "side_Å": 13.77, "film's_density_g/cm³": 4.75}, "charge": "−1", "hydrogen_is": "H on metal", "atoms_within_4_Å_of_the_defect_or_described_below,_by_their_numbers_in_this_cell,_xyz_in_Å": "H 168: 0.00 0.00 0.00; Ga 36: 1.57 0.16 0.67; In 20: -1.26 1.17 1.08; In 8: -1.52 0.27 -1.83; O 114: 1.55 -1.62 1.09; O 164: -0.90 2.17 -0.86; O 152: 2.20 0.61 -1.09; O 108: 0.72 1.41 2.08; O 100: -2.67 0.13 -0.10; O 144: -1.24 -0.39 2.47; O 145: -1.58 -2.02 -1.62; O 103: 0.08 0.38 -3.17; In 10: -0.07 -2.39 2.16; O 166: 1.61 -2.02 -2.07; Ga 32: 1.89 -0.22 -2.81; Zn 52: 2.09 2.60 -1.24; In 12: -3.03 -1.89 0.12; Zn 68: 2.49 -2.54 -0.33; Zn 65: -0.03 -3.20 -1.61; O 125: 3.21 0.84 1.39; O 130: -1.68 -3.20 1.10; In 14: 0.16 0.40 3.88", "about_this_form": ["This form came from a search for H on metal, which usually isn't the lowest at this charge: in r²SCAN a hydroxyl beside a metal–metal bond is often lower."], "atoms": [{"line": "O 1s of atom 125", "is": "the most changed O within 4 Å", "neighbours_(and_how_many_O_each_metal_has)": "Zn at 1.84 Å (4 O), Ga at 1.92 Å (4 O), In at 2.08 Å (5 O)", "from_the_defect_Å": 3.6, "in_the_perfect_film": "Zn at 1.84 Å (3 O), Ga at 1.86 Å (4 O), In at 2.12 Å (5 O)", "moved_from_there_Å": 0.23, "initial-state_shift_in_r²SCAN_eV": -0.4, "of_which_the_change_from_the_perfect_film_eV": -0.63, "shift_with_the_hole_eV": {"r²SCAN": -0.45, "LAK": -0.49, "HSE06": -0.48}}, {"line": "Ga 2p of atom 36", "is": "the nearest metal to an H on metal", "neighbours": "O at 1.83, 1.92, 1.92 and 2.06 Å; H at 1.71 Å; nearest metal Zn at 2.89 Å", "from_the_defect_Å": 1.71, "in_the_perfect_film": "O at 1.79, 1.86, 1.86 and 1.94 Å; nearest metal Zn at 2.85 Å", "moved_from_there_Å": 0.3, "initial-state_shift_in_r²SCAN_eV": -0.06, "of_which_the_change_from_the_perfect_film_eV": -0.41, "shift_with_the_hole_eV": {"r²SCAN": -0.3, "LAK": -0.27, "HSE06": -0.32}}], "other_atoms_within_4_Å": {"columns": "the atom (and its neighbours), its distance from the defect in Å, its initial-state shift in r²SCAN, and the change in that from the perfect film, in eV", "rows": ["In 20 (5 O and 1 H, was 5 O) 2.03 -0.30 -0.42", "In 8 (5 O and 1 H, was 6 O) 2.40 -0.12 -0.22", "O 114 (InGaZn) 2.49 -0.35 -0.56", "O 164 (In2Ga) 2.50 -0.30 -0.46", "O 152 (Ga2Zn2, was Ga2Zn) 2.53 -0.10 -0.27", "O 108 (In3Ga) 2.61 0.29 -0.62", "O 100 (In3) 2.68 -0.70 -0.39", "O 144 (In3Zn) 2.79 0.21 -0.33", "O 145 (In2GaZn) 3.04 -0.09 0.02", "O 103 (In3Ga) 3.19 0.25 -0.08", "In 10 (5 O) 3.22 -0.25 -0.12", "O 166 (InGaZn2) 3.31 0.12 -0.09", "Ga 32 (5 O) 3.39 0.17 -0.14", "Zn 52 (4 O) 3.56 -0.24 -0.04", "In 12 (5 O) 3.57 -0.26 -0.06", "Zn 68 (4 O) 3.58 -0.06 -0.20", "Zn 65 (4 O) 3.58 0.02 -0.01", "O 130 (In2Ga) 3.77 0.19 -0.08", "In 14 (5 O) 3.90 0.01 -0.27"]}, "initial-state_shifts_in_r²SCAN_of_the_cell's_96_O": {"mean_change_from_the_perfect_film_of_the_11_within_4_Å_eV": -0.32, "greatest_eV": {"here": 0.87, "at_the_same_sites_in_the_perfect_film": 0.91}, "number_over_+0.8_eV": {"here": 1, "at_the_same_sites_in_the_perfect_film": 2}}, "rough_addition_to_the_shifts_beside_the_defect_if_it_were_alone,_with_no_background_or_free_carriers,_as_a_point_charge_in_the_film's_calculated_static_permittivity_eV": -0.31, "mean_seconds_for_one_hole_on_16_vCPUs,_with_the_last_two_starting_from_r²SCAN's_orbitals": {"the start in PBEsol": 273, "r²SCAN": 482, "LAK": 630, "HSE06": 2886}, "run_times": ["r²SCAN ground state, with core levels and field gradients, in VASP, 2 runs (168 to 169 atoms): 758 to 872 s each on 16 vCPUs (Intel Xeon).", "single points with a core hole in r²SCAN, then LAK, then HSE06, in VASP, 2 runs (169 atoms): 4,259 to 4,288 s each on 16 vCPUs (AMD EPYC).", "LAK ground state, with core levels and field gradients, in VASP (169 atoms): 1,223 s on 16 vCPUs (Intel Xeon).", "HSE06 ground state, with core levels and field gradients, in VASP (169 atoms): 4,033 s on 16 vCPUs (Intel Xeon)."]}